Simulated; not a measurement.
{"formula": "ScRhPtCu", "space_group": "Pmmm", "property": "electric field gradients and quadrupole couplings", "method": {"name": "r²SCAN", "program": "dft", "known_error": "These runs use's own PAW data, which differ from the ground state's."}, "notes": ["The gradients are for atoms at rest. Vzz is the tensor's principal value of largest size. A coupling is the size of eQVzz/h, for the isotope's tabulated quadrupole moment Q (Stone, IAEA, INDC(NDS)-0833, 2021).", "Spin–orbit coupling is left out, which can move the gradients at and beside Pt. In our tests it moved some heavy elements' by next to nothing, and Bi's in Bi₂Se₃ by over half.", "We haven't compared a gradient at Pt with measurement, so the known error doesn't cover it."], "caution": "Some of these results are doubtful; see the notes after them.", "structure": {"cell": {"a": 3.683, "b": 3.921, "c": 4.069}, "sites": [["Sc", "1a", 0, 0, 0], ["Rh", "1f", 0.5, 0.5, 0], ["Pt", "1d", 0.5, 0, 0.5], ["Cu", "1g", 0, 0.5, 0.5]], "relaxed_in": "r²SCAN", "starting_structure": "a calculated one from the Alexandria database"}, "values": {"sites": {"Sc": {"Vzz_1e21_V_per_m2": -0.99, "asymmetry": 0.3, "isotope": "45Sc", "quadrupole_coupling_size_MHz": 5.25, "highest_NQR_line_MHz": 1.11}, "Rh": {"Vzz_1e21_V_per_m2": -7.18, "asymmetry": 0.01}, "Pt": {"Vzz_1e21_V_per_m2": -15.9, "asymmetry": 0.73, "Vzz_axis": "along b"}, "Cu": {"Vzz_1e21_V_per_m2": -2.54, "asymmetry": 0.29, "isotope": "63Cu", "quadrupole_coupling_size_MHz": 13.5, "highest_NQR_line_MHz": 6.86}}}, "ground_state": {"method": "r²SCAN", "program": "dft", "energy_above_hull_meV_per_atom": 0, "magnetic_order": "none"}, "notes_on_the_results": {"notes": ["By Löwdin's projections in the DFT code, Pt's d orbitals hold 9.08 electrons, and dxy + dx²−y² − (dxz + dyz)/2 − dz² is +0.01, with z along the axis of Vzz. These counts move charge from anions to cations, so they compare only between sites with like neighbours, and to about 0.03 electron. A positive imbalance makes Vzz more positive, but uneven p orbitals, which aren't counted, often outweigh it.", "The gradient at Pt is what is left of large parts that cancel.", "At Sc, Rh and Cu, a coarser mesh of k-points may change the gradient by up to a quarter, or by 0.04 × 10²¹ V/m² where it is small."]}, "run_times": {"this_property": ["r²SCAN single point with electric field gradients (4 atoms, 16,720 k-points): 3.5 min on 4 vCPUs (Intel Xeon).", "r²SCAN single point with electric field gradients on a coarser k-mesh as a check (4 atoms, 6,720 k-points): 1.7 min on 4 vCPUs (Intel Xeon).", "r²SCAN single point (4 atoms, 3,432 k-points): 31 s on 4 vCPUs (AMD EPYC).", "Together these used 23 vCPU-minutes."]}}